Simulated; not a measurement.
{"formula": "K6Si2O7", "space_group": "P2_1/c", "property": "point defect", "of": {"defect": "B on Si's site"}, "method": {"name": "r²SCAN supercell at one k-point, searched from several starting structures in PBEsol, relaxed in VASP, given its energies by single points in our DFT code, corrected for its size, and set against HSE06's band edges", "program": "VASP 6.6.1 for the supercells' structures, with our DFT code for their energies, our DFT code for the band edges and the permittivity, and pydefect 0.10.1 for the correction", "known_error": "Twenty-four acceptors' levels were 0.26 eV from measured ones on average, and mostly too deep, and localised holes were up to 0.8 eV too deep; formation energies were 0.5 eV off for Schottky and Frenkel pairs, nearly all in halides, and a like calculation of neutral oxygen vacancies was 0.8 eV off. All those tests but the oxygen vacancies' had VASP's energies for the supercells, and not our DFT code's. The cells weren't relaxed again in our DFT code, which would usually change the energies only slightly. A capture's relaxation and emission peak are more sensitive to that."}, "notes": ["Charges from +1 to −1 were calculated, in a supercell of 60 atoms whose images lie 10.9 Å apart. There, at one mean-value k-point, away from Γ, VASP relaxed eleven defect structures with PBEsol, and then, with r²SCAN, the best at each charge that the defect held. A relaxation stops, often at its first step in the second functional, once it is predicted to gain under 4 meV more in the first or 8 meV in the second, and that gain is counted. One that runs out of steps may have up to 50 meV left. The size correction (after Kumagai and Oba) uses a static permittivity of 6.3 to 7.8 by axis.", "Each charge's spin was chosen at a k-point that splits degenerate levels, and in PBEsol unless another came close there, so a higher one may be the true one. This B has no valence electron left to give once the defect's charge is −1, so at +1 the further holes are on the host's atoms. Only the nearest neighbours are listed, so longer bonds may be left out. HSE06 often makes so wide a gap too narrow, by a few tenths of an eV or, in the widest, by over 2 eV, so levels may lie further from one edge or both than is given, and one just inside the true gap may be missed. The edges' error also passes into the formation energies of charged states, and of those with a shallow or localised carrier.", "The remaining notes are on the crystal's structure and ground state.", "The gap in r²SCAN is typically 20 to 30% too narrow, by our tests."], "caution": "Some of these results are doubtful; see the notes after them.", "structure": {"cell": {"a": 6.436, "b": 8.87, "c": 10.855, "beta": 124.88}, "sites": [["K", "4e", 0.1028, 0.2179, 0.2224], ["K", "4e", 0.2931, 0.5262, 0.0454], ["K", "4e", 0.4708, 0.149, 0.0857], ["Si", "4e", 0.174, 0.636, 0.6263], ["O", "2a", 0, 0, 0], ["O", "4e", 0.0054, 0.2147, 0.4346], ["O", "4e", 0.2391, 0.5818, 0.7878], ["O", "4e", 0.4279, 0.6589, 0.6287]], "relaxed_in": "r²SCAN", "starting_structure": "a measured one from the Crystallography Open Database"}, "values": {"host_band_gap_eV": 5.25, "stable_charges": [1, 0, -1], "transition_levels": [{"charges": "+1/0", "above_valence_band_eV": null, "below_conduction_band_eV": null}, {"charges": "0/-1", "above_valence_band_eV": 2.41, "below_conduction_band_eV": 2.84, "kind": "hole localised at the defect"}], "formation_energy_with_fermi_level_at_valence_band_top_eV": {"+1": null, "0": 0.92, "-1": 3.33}, "formation_energy_with_fermi_level_in_mid_gap_eV": 0.71, "growth_for_these_energies": {"favours_the_defect": "most", "chemical_potentials_from_elements_at_0_K_eV": {"B": -5.9, "Si": -8.42}, "in_equilibrium_with": ["O₂ gas at 1000 K and 1 bar", "solid K₃BO₃ (structure by analogy)"]}, "unpaired_electrons": {"+1": null, "0": 1, "-1": 0}, "capture_of_a_carrier": {"charge_before": 0, "captures": "electron", "zero_phonon_line_eV": 2.84, "relaxation_energy_eV": 1.64, "mean_phonon_energy_meV": 60, "huang_rhys_factor": 27.3, "classical_barrier_to_nonradiative_capture_eV": 0.22, "emission_peak_if_radiative_eV": 1.2, "emission_width_at_300_K_eV": 0.81}}, "ground_state": {"method": "r²SCAN", "program": "our DFT code", "energy_above_hull_meV_per_atom": 0, "magnetic_order": "none"}, "notes_on_the_results": {"notes": ["Aligned by the mean electrostatic potential, HSE06's valence-band top lies 0.78 eV below r²SCAN's, and its conduction-band bottom 0.22 eV above r²SCAN's, whose gap is 4.24 eV with the supercell's settings. Unless it is said below, a deep level stays put while those edges move, so its depth changes by that edge's shift.", "The formation energies and levels are from single points in our DFT code with r²SCAN, at the same k-point, on the structures that VASP relaxed: the perfect cell's and the defect's at charges of +1, 0 and −1, and also as the trapped hole distorts it. The elements' energies are our DFT code's too, as the chemical potentials are. The structures, the spins, the orbitals that decide which states count and the relaxation that follows a capture are VASP's. So are r²SCAN's own gap and band edges above, and the energy by which the perfect crystal traps a carrier, which therefore compares only roughly with the energies here.", "The level (+1/0) isn't settled, since if the localised hole comes out too deep, it comes out too near the valence band. At the level (0/−1) the hole is localised on a pair of O that were 2.42 Å apart. Its energy is taken from the orbital that it empties, in the distorted cell with that orbital filled, since r²SCAN would spread it out, and moves with the valence-band top from r²SCAN to HSE06.", "At a charge of −1, it has 3 O at 1.40 Å, where Si had 4 O at 1.62 to 1.68 Å (of which 1 O is now 2.43 Å away), and lies 0.5 Å off the site. At a charge of +1, it has 4 O at 1.36 to 1.57 Å, where Si had 4 O at 1.62 to 1.68 Å, and lies 0.4 Å off the site, and two O have formed a bond of 1.52 Å. At a charge of 0 the defect has the localised hole. It is shared by two O, which close from 2.42 to 2.24 Å and hold 44% and 41% of its orbital. A bond forms between one B and one O, which close from 2.43 to 1.58 Å.", "At a charge of 0 the defect can capture an electron from the conduction-band bottom, which frees 2.84 eV. The atoms then move, by 5.2 amu^½ Å in mass-weighted distance, and give 1.64 eV to phonons, so the emission peaks at 1.20 eV. Of that relaxation, 0.51 eV is the correction for the cell's size, mostly for the ions' polarisation beyond it. The motion and its forces are only those within the cell. By the forces that set off that motion, the phonons' mean energy is 60 meV, and so the Huang–Rhys factor is 27. That makes the band 0.74 eV wide at half its height in the cold, and 0.81 eV at 300 K. The two states' parabolas cross 0.22 eV up, which is the classical barrier to capture without light. Any error in HSE06's gap passes into these energies. Stiff modes rule the phonons' mean energy, so the Huang–Rhys factor is a lower bound. In our tests in GaN, this method's emission peaks were 0.15 to 0.9 eV too low.", "The spin isn't settled, since with two unpaired electrons the charge of +1 lies only about 0.14 eV higher than with none.", "By this method a hole also traps itself in the perfect crystal, by 0.83 eV, so no more than the rest of its depth binds it to the defect.", "O₂ is taken as no richer than at 1000 K and 1 bar, and all else is at 0 K. With the Fermi level less than 1.92 eV below the conduction-band bottom its energy is below zero, so it would form until it had pushed the Fermi level back.", "With two or more holes, this defect may have a lower structure than the search found, since two O atoms can then bond, and not every pair was tried. So the values that this is likeliest to change aren't given, and the others are for the structures that were found."]}, "run_times": {"this_property": ["Our DFT code, r²SCAN single point (30 atoms, 24 k-points): 13 s on 4 vCPUs (AMD EPYC).", "Our DFT code, HSE06 single point (30 atoms, 12 k-points): 91 s on 16 vCPUs (AMD EPYC).", "Our DFT code, r²SCAN single point with band energies (30 atoms, 40 k-points, bands at 4 k-points): 10 s on 16 vCPUs (AMD EPYC).", "Our DFT code, r²SCAN DFPT Γ-point phonons, permittivity and Born charges with their ground state (30 atoms, 24 k-points, further k-points of its own for the field's response): 84 s on 16 vCPUs (AMD EPYC).", "pydefect, finite-size charge corrections, 21 runs: 2 to 4 s each on 4 vCPUs, summing to 46 s.", "Our DFT code, r²SCAN single point, 5 runs (60 atoms, 1 k-point): from 13 s to 3.3 min (charged cell) on 4 vCPUs (Intel Xeon), summing to 10 min.", "Our DFT code, r²SCAN single point with band energies (30 atoms, 40 k-points, bands at 12 k-points): 68 s on 4 vCPUs (Intel Xeon).", "Its runs, timed or not, include those on the perfect crystal, and any on an element, but not those behind its hull of competing phases."]}}